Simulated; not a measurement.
{"formula": "Co2Si", "space_group": "Pnma", "property": "relaxed structure and ground state", "method": {"name": "r²SCAN+rVV10", "program": "dft", "in_general": "The crystal is relaxed with density functional theory in a plane-wave PAW code, using r²SCAN+rVV10, with spin. That is r²SCAN, a meta-GGA functional, with the nonlocal rVV10 term for dispersion forces. DFT starts from a learned potential's guess (PET-MAD or PET-OMat) where that lies near the starting structure, and from the starting structure too where the guess goes far. A few collinear magnetic orders are tried wherever a moment survives, and the relaxation keeps the starting symmetry unless such an order lowers it. All this is at 0 K, for perfectly ordered crystals, without zero-point energy, spin–orbit coupling or a Hubbard U.", "caveats": ["In our tests, without rVV10, r²SCAN made most magnetic metals' net moments too large, a few by over half. A weak moment can be several times too large, and even a large one may not be real.", "r²SCAN puts the magnetic metals Cr, Fe and Co too low in energy beside many of their compounds, so one that has been made can seem unstable, most of all where that element is among its competing phases. In our tests, the formation energies of CoSb, Co₂P, Zr₂Co, HfCo₂, FeGe, FeSi and Cr₃Si lay about 0.1 to 0.2 eV per atom above measured ones, but those of Pt's alloys with Cr or Fe (CrPt₃, FePt, FePt₃ and Fe₃Pt) lay about as far below."]}, "notes": ["r²SCAN puts the magnetic metals Cr, Fe and Co too low in energy beside many of their compounds, so one that has been made can seem unstable, most of all where that element is among its competing phases. In our tests, the formation energies of CoSb, Co₂P, Zr₂Co, HfCo₂, FeGe, FeSi and Cr₃Si lay about 0.1 to 0.2 eV per atom above measured ones, but those of Pt's alloys with Cr or Fe (CrPt₃, FePt, FePt₃ and Fe₃Pt) lay about as far below.", "In our tests, without rVV10, r²SCAN made most magnetic metals' net moments too large, a few by over half. A weak moment can be several times too large, and even a large one may not be real."], "values": {"volume_Å3_per_atom": 10.36, "density_g_per_cm3": 7.8, "formation_energy_eV_per_atom": -0.334, "cohesive_energy_eV_per_atom": 5.27, "band_gap_eV": 0.0, "magnetic_order": "ferromagnetic", "net_spin_moment_μB_per_formula_unit": 1.51, "largest_atomic_spin_moment_μB": 1.06}, "structure": {"cell": {"a": 4.836, "b": 3.698, "c": 6.951}, "sites": [["Co", "4c", 0.0355, 0.25, 0.2215], ["Co", "4c", 0.1727, 0.25, 0.5634], ["Si", "4c", 0.2001, 0.25, 0.8963]], "relaxed_in": "r²SCAN+rVV10", "starting_structure": "a measured one from the Crystallography Open Database", "before_relaxation": {"space_group": "Pnma", "cell": {"a": 4.918, "b": 3.738, "c": 7.109}, "sites": [["Co", "4c", 0.038, 0.25, 0.218], ["Co", "4c", 0.174, 0.25, 0.562], ["Si", "4c", 0.202, 0.25, 0.889]]}}, "measured": ["Measured at an unlisted temperature: a = 4.918 Å, b = 3.738 Å and c = 7.109 Å (Wyckoff, Crystal Structures, volume 1, 1963; COD 9009209). The relaxed volume is 4.9% smaller. In the measured cell, the relaxed fractional coordinates put every atom within 0.06 Å of its measured place."], "notes_on_the_results": {"notes": ["Relaxed Co₂Si: space group Pnma, 12 atoms in the primitive cell, 10.36 Å³ per atom, 7.80 g/cm³", "Neighbours: Co1 has 5 Si (2 at 2.32, 1 at 2.40 and 2 at 2.56 Å) and 8 Co at 2.45 to 2.65 Å. Co2 has 5 Si at 2.27 to 2.57 Å and 8 Co at 2.47 to 2.65 Å. Si has 10 Co at 2.27 to 2.57 Å. The shortest Si–Si distance is 3.04 Å.", "Formation energy: −0.334 eV per atom, from ferromagnetic fcc Co (space group Fm-3m, lower in r²SCAN+rVV10 than its usual form) and Si (space group Fd-3m).", "Cohesive energy: 5.27 eV per atom, from free atoms. The elements' own are Co 4.99, Si 4.82. The calculated values leave out spin–orbit coupling, which lowers the cohesive energy of this crystal by 0.08 eV per atom, to 5.19. That estimate has only the changes in the elements' own cohesive energies.", "Magnetism: ferromagnetic, with a net moment of 1.51 μB per formula unit (μ₀M = 0.566 T). The moments within atomic spheres, whose radii are about 0.4 of each atom's shortest bond and so grow with it, are Co1 1.06, Co2 0.67, Si −0.05 μB.", "This is the lowest state found from 17 collinear starts. On the structure relaxed from parallel spins, rougher runs with fewer k-points give the states these energies in meV per Co, by the share of pairs that are opposed: parallel, 0; none of Co1–Co1 at 2.45 Å, half of Co1–Co2 at 2.58 Å, all of Co2–Co2 at 3.55 Å and half of Co1–Co1 at 3.61 Å, +18.6; none of Co1–Co1 at 2.45 Å, half of Co1–Co2 at 2.58 Å, none of Co2–Co2 at 3.55 Å and half of Co1–Co1 at 3.61 Å, +18.6; all of Co1–Co1 at 2.45 Å, half of Co1–Co2 at 2.58 Å, all of Co2–Co2 at 3.55 Å and half of Co1–Co1 at 3.61 Å (0.6 μB on Co), +50. With each relaxed and with the full k-points, the best other state lies 16.0 meV per Co higher. The list leaves out further states, from +38 up.", "Band gap (r²SCAN+rVV10): none, so it is a metal. The density of states at the Fermi level, averaged over about 0.1 eV, is 0.48 per eV per atom. Its spin polarisation is 26%, in favour of the minority spin."]}, "run_times": {"this_calculation": ["r²SCAN+rVV10 single point, 2 runs (12 atoms): 8 s (280 k-points, light settings) and 9 s (72 k-points, spin-polarised) on 4 vCPUs (AMD EPYC).", "r²SCAN+rVV10 single point, 13 runs (spin-polarised): from 5 s (12 atoms, 280 k-points, light settings) to 25 s (24 atoms, 360 k-points) on 16 vCPUs, summing to 2.8 min.", "r²SCAN+rVV10 relaxation, 5 runs (spin-polarised): from 15 s (12 atoms, 320 k-points, 6 steps) to 32 s (24 atoms, 150 k-points, 6 steps) on 16 vCPUs (AMD EPYC), summing to 2.1 min.", "r²SCAN+rVV10 single point, 9 runs (spin-polarised, light settings): from 12 s to 5.0 min (both of those: 12 atoms, 280 k-points) on 16 vCPUs, summing to 11 min.", "r²SCAN+rVV10 single point with band energies (12 atoms, 720 k-points, bands at 310 k-points, spin-polarised): 20 s on 16 vCPUs (AMD EPYC).", "Together these used 4.4 vCPU-hours."]}}